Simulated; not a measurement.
{"fragment": "CH3N(CH2)CH2C(CH2)O", "formula": "C5H9NO", "face": "Cu(111)", "about": "Part of a network of reactions for the thermal atomic layer deposition of Cu on itself. The slab was cut from the crystal at rev-vdW-DF2's lattice (a = 3.608 Å), and is 6.2 Å thick, with its lowest 50% of atoms held. In rev-vdW-DF2's tests of this slab with Cl, CO and an adatom, a finer k-mesh than the energies' moved an energy of adsorption by up to 0.02 eV (1.4%), a wider cell (where the site was the same) by 0.03 eV (2.2%), and more held layers by 0.04 eV (3.0%), where the percentages are of those energies' mean size.", "method": "Plane-wave PAW DFT. rev-vdW-DF2 made the structures and vibrations, from starts that learned potentials proposed, and r²SCAN+rVV10, optB88-vdW and RPBE are single points on those structures. optB88-vdW is close kin to rev-vdW-DF2, so their agreement shows little, and RPBE has no dispersion, so it binds large fragments too weakly. A star marks what is adsorbed. Each fragment is alone in its cell on a clean face, where a film that grows is crowded and rough. Energies are electronic, with no zero-point energy unless they say so. The slab is Cu64, with its lowest 32 atoms held, in a cell of 0.90 nm² by 25 Å, with a dipole correction. Its k-mesh is 2×2 shifted for structures and 4×4 shifted for energies, which are extrapolated from a Gaussian smearing of 0.2 eV. Each energy had a search for lower electronic states. rev-vdW-DF2's also tested for a magnet, and the other methods have spin only where it found one. Free molecules and solids were relaxed in rev-vdW-DF2 too, in cells and meshes of their own, and each method has one cutoff for them and the slab. Atoms count as bonded within 1.22 times the sum of their covalent radii plus 0.1 Å, and hollows of different stacking aren't told apart. Wavenumbers are with the slab held still, so by the reduced mass the stretch of a bond to one of its atoms is too low, by up to about half where that atom is much the lighter.", "search": "The learned potential PET-MAD relaxed 112 starts, which were made by docking it at random sites. It then tried 96 changes to the lowest. Another learned potential relaxed 144 more starts. DFT relaxed 5 of the proposed structures.", "known_errors": ["Against 9 binding energies of H, O and small molecules on Ru, Rh and Ir, derived from measurements, the mean absolute error was 0.33 eV (29% of the mean size) in rev-vdW-DF2, 0.49 (43%) in r²SCAN+rVV10, 0.33 (29%) in optB88-vdW and 0.29 (25%) in RPBE. In rev-vdW-DF2, all of them were too strong. RPBE's error is mostly that of NH₃ and two alkanes, which it binds too weakly or not at all. In rev-vdW-DF2, 7 differences between them of over 0.2 eV (0.61 on average) were 25% off, and 100% had the right sign. So rev-vdW-DF2 missed our pass mark (0.2 eV and 25%, with differences under 50% off and 85% right in sign). Trends between faces are barely tested. No measured case had a halogen, a precursor or a large ligand, or was on Mo or a compound.", "A random 75 early fragments were searched again, about three times as hard and from another seed. In rev-vdW-DF2 that found a state over 0.1 eV lower (3% of a mean formation energy) in 6 of them, by at most 0.8 eV. The larger ones among them had had about 50 to 65 starts on PET-MAD, where later ones have 112."], "first_starts_that_became_something_else_on_PET-MAD": {"cyclo[C(O)CH2CH2N(CH3)CH2]*": 2}, "formation_energy_eV": {"reaction": "5 CH4(g) + H2O(g) + NH3(g) → CH3N(CH2)CH2C(CH2)O* + 8 H2(g)", "rev-vdW-DF2": 5.88, "r²SCAN+rVV10": 6.08, "optB88-vdW": 5.76, "RPBE": 8.67, "range": "2.91 eV, 44% of their mean size (0.32 eV without RPBE)", "signs": "agree"}, "in_rev-vdW-DF2": {"bonded": "C to 1 Cu (×3); O to 1 Cu; N to 1 Cu", "bonds_to_the_slab_Å": {"C1–Cu(s)": [2.22], "C4–Cu(s)": [2.29], "O5–Cu(s)": [2.1], "N9–Cu(s)": [2.1], "C10–Cu(s)": [2.03]}, "own_bonds_Å": {"C1–C4": 1.4, "C4–O5": 1.32, "C4–C6": 1.52, "C6–N9": 1.48, "N9–C10": 1.49, "N9–C13": 1.48}, "bader_charge_e": -0.74, "bader_charges_e": {"C1": -0.17, "C4": 0.63, "O5": -1.12, "C6": 0.31, "N9": -0.94, "C10": 0.05, "C13": 0.3}, "work_function_eV": {"clean": 5.02, "with_it": 3.85}, "d_band_centre_of_the_bonded_atoms_when_clean_eV": -2.44, "largest_move_of_a_slab_atom_Å": 0.15, "wavenumbers_cm-1": "79 90 108 169 187 198 223 282 291 324 359 377 458 506 512 550 612 741 788 826 861 936 961 996 1022 1057 1109 1144 1226 1249 1256 1309 1368 1389 1398 1410 1423 1432 1449 2855 2880 2939 2951 2953 2994 3008 3032 3102", "poses_and_their_eV_above_it_on_the_structures_mesh": [["C to 1 Cu (×3); O to 1 Cu; N to 1 Cu", 0.0], ["C to 1 Cu (×3); O to 2 Cu; N to 1 Cu", 0.06], ["C to 1 Cu (×2); O to 1 Cu; N to 1 Cu", 0.11], ["O to 3 Cu; N to 1 Cu; C to 1 Cu", 0.21], ["C to 1 Cu (×2); O to 2 Cu; N to 1 Cu", 0.22]], "structure_Å": "C1 0.00 0.00 2.10; H2 -0.99 0.47 2.08; H3 0.05 -0.99 2.57; C4 1.11 0.85 2.16; O5 1.07 2.10 1.75; C6 2.36 0.36 2.88; H7 2.23 -0.71 3.10; H8 2.43 0.91 3.84; N9 3.65 0.50 2.16; C10 4.12 1.91 2.02; H11 3.34 2.60 2.35; H12 5.03 2.06 2.62; C13 4.66 -0.31 2.86; H14 4.38 -1.38 2.82; H15 5.63 -0.19 2.36; H16 4.75 0.02 3.91; Cu(s) 0.89 -0.07 0.07; Cu(s) 2.21 2.33 0.00; Cu(s) 3.50 0.01 0.11; Cu(s) 4.76 2.29 0.13"}, "run_times": ["a search for a fragment's poses with the learned potential PET-MAD (80 atoms): 945 s on 16 vCPUs (Intel Xeon).", "relaxations with a learned potential, and not DFT (80 atoms): 41 s on one shared H100.", "rev-vdW-DF2 relaxation of a slab, 6 runs (64 to 80 atoms): 33 to 309 s each on 16 vCPUs (AMD EPYC, Intel Xeon).", "rev-vdW-DF2 single point on a slab, with a search for lower electronic states, 3 runs (64 to 80 atoms): 22 to 351 s each on 16 vCPUs (AMD EPYC).", "r²SCAN+rVV10 single point on a slab, with a search for lower electronic states, 2 runs (64 to 80 atoms): 210 to 225 s each on 16 vCPUs (AMD EPYC).", "optB88-vdW single point on a slab, with a search for lower electronic states, 2 runs (64 to 80 atoms): 73 to 113 s each on 16 vCPUs (Intel Xeon).", "RPBE single point on a slab, with a search for lower electronic states, 2 runs (64 to 80 atoms): 50 to 61 s each on 16 vCPUs (AMD EPYC).", "rev-vdW-DF2 force constants of an adsorbate by finite differences in the DFT code, 3 runs (80 atoms): 440 to 666 s each on 16 vCPUs (AMD EPYC, Intel Xeon)."]}